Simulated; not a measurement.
{"formula": "Sc4Co3Ni", "space_group": "P4/mmm", "property": "magnetic moments under pressure", "method": {"name": "r²SCAN, from cells of slightly less and more volume with the shape and atoms relaxed, at 0 K", "program": "dft", "known_error": "In our tests of r²SCAN on three strongly magnetic metals, the net moment's fall with pressure was within 12% of the measured one in two of them, but three times too small in YFe₂, and in 29 crystals whose d ln m/d ln V was 1 or more, another meta-GGA found no magnetic order in half, and typically differed by a factor of two in the rest."}, "notes": ["The remaining notes are on the crystal's structure and ground state.", "r²SCAN can give a metal moments that are too large, or that the real one lacks, and can choose the wrong order."], "structure": {"cell": {"a": 4.453, "c": 6.304}, "sites": [["Sc", "4i", 0, 0.5, 0.2468], ["Co", "1a", 0, 0, 0], ["Co", "1b", 0, 0, 0.5], ["Co", "1c", 0.5, 0.5, 0], ["Ni", "1d", 0.5, 0.5, 0.5]], "relaxed_in": "r²SCAN", "starting_structure": "a calculated one from the Alexandria database"}, "values": {"log_moment_slope_with_log_volume": 1.92, "hydrostatic_bulk_modulus_GPa": 102}, "ground_state": {"method": "r²SCAN", "program": "dft", "energy_above_hull_meV_per_atom": 0, "magnetic_order": "ferromagnetic"}, "notes_on_the_results": {"notes": ["With 2% less and more volume (steps of 0.02 in ln V), and the shape and atoms relaxed, in the same magnetic order, the pressure changes by +2.12 and −1.95 GPa, which is a bulk modulus of 102 GPa. Each 1% of volume changes a by 0.33% and c by 0.34%.", "The integral of the spin density's size, which is 0.92 μB per atom, changes by −3.85% when squeezed and by +3.82% when stretched, so d ln m/d ln V is 1.92. The net moment changes by +0.021 and −0.025 μB per formula unit."]}, "run_times": {"this_property": ["r²SCAN relaxation in a fixed cell, 5 runs (8 atoms, 720 k-points, spin-polarised): from 15 s (1 step) to 22 s (3 steps) on 16 vCPUs (AMD EPYC), summing to 96 s."]}}